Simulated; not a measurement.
{"formula": "LiZnPO4", "space_group": "Cc", "property": "the electronic and static permittivities, Born charges and optical vibrations at Γ", "method": {"name": "the dielectric response, starting from the crystal as relaxed in B3LYP", "program": "our DFT code", "run_in": "B3LYP", "as_run": ["Our DFT code calculated the response to a field by perturbation theory in B3LYP, for the relaxed crystal."], "by_quantity": ["birefringence: B3LYP, of the electrons alone, at long wavelengths; in size", "refractive index: B3LYP, of the electrons alone, at long wavelengths"], "in_general": "Perturbation theory gives the electronic permittivity and, except in most magnets, the Born charges. Where it can't take the ground state's functional, another stands in. Harmonic vibrations give the ions' part. Against measurements, r²SCAN's electronic permittivity was typically 5% off (HSE06's 2%), at worst 31% high or 66% low, and the top frequency 3%. Across 120 crystals, r²SCAN's static permittivity was typically 4% off below 20, and 21% above. Our DFT code gives the electrons' response and force constants. A repeat uses VASP. Our own scripts take slopes where runs give only forces or Berry phases, impose symmetry and sum rules, find the modes, and apply Gonze and Lee's formulas."}, "structure": {"cell": {"a": 17.442, "b": 9.841, "c": 17.307, "beta": 111.07}, "sites": [["Li", "4a", 0, 0.0288, 0], ["Li", "4a", 0.0279, 0.4415, 0.4984], ["Li", "4a", 0.0341, 0.3183, 0.7477], ["Li", "4a", 0.0659, 0.2137, 0.2497], ["Li", "4a", 0.2459, 0.2816, 0.9977], ["Li", "4a", 0.2813, 0.1953, 0.499], ["Li", "4a", 0.2845, 0.0687, 0.7484], ["Li", "4a", 0.3153, 0.4629, 0.2496], ["Zn", "4a", 0.1222, 0.2155, 0.6235], ["Zn", "4a", 0.1545, 0.3149, 0.1241], ["Zn", "4a", 0.1605, 0.4399, 0.3735], ["Zn", "4a", 0.1861, 0.0305, 0.873], ["Zn", "4a", 0.3728, 0.0334, 0.1232], ["Zn", "4a", 0.4036, 0.4327, 0.6243], ["Zn", "4a", 0.4081, 0.3071, 0.8734], ["Zn", "4a", 0.4392, 0.2175, 0.3741], ["P", "4a", 0.1907, 0.0289, 0.0611], ["P", "4a", 0.2173, 0.441, 0.5623], ["P", "4a", 0.2192, 0.308, 0.8105], ["P", "4a", 0.2488, 0.2187, 0.312], ["P", "4a", 0.4384, 0.2801, 0.0609], ["P", "4a", 0.4692, 0.1919, 0.5629], ["P", "4a", 0.4713, 0.0586, 0.8103], ["P", "4a", 0.4968, 0.4702, 0.3121], ["O", "4a", 0.0087, 0.1845, 0.8239], ["O", "4a", 0.0161, 0.2535, 0.6369], ["O", "4a", 0.0443, 0.4005, 0.077], ["O", "4a", 0.0497, 0.3567, 0.3249], ["O", "4a", 0.0742, 0.0314, 0.3025], ["O", "4a", 0.1144, 0.0354, 0.571], ["O", "4a", 0.1402, 0.3545, 0.5501], ["O", "4a", 0.1464, 0.4057, 0.7951], ["O", "4a", 0.1717, 0.2532, 0.2359], ["O", "4a", 0.1771, 0.1834, 0.0485], ["O", "4a", 0.2005, 0.4716, 0.9837], ["O", "4a", 0.2085, 0.0318, 0.487], ["O", "4a", 0.2035, 0.2124, 0.7357], ["O", "4a", 0.2291, 0.2175, 0.8865], ["O", "4a", 0.2351, 0.4622, 0.1369], ["O", "4a", 0.235, 0.2811, 0.388], ["O", "4a", 0.2585, 0.0636, 0.324], ["O", "4a", 0.2674, -0.0013, 0.1389], ["O", "4a", 0.2928, 0.3494, 0.5766], ["O", "4a", 0.2982, 0.3913, 0.8258], ["O", "4a", 0.3264, 0.2772, 0.3016], ["O", "4a", 0.3626, 0.216, 0.0719], ["O", "4a", 0.3916, 0.1055, 0.5489], ["O", "4a", 0.3975, 0.1542, 0.7955], ["O", "4a", 0.4201, 0.4972, 0.7353], ["O", "4a", 0.4268, 0.4352, 0.0498], ["O", "4a", 0.4526, 0.2225, 0.984], ["O", "4a", 0.4547, 0.0371, 0.2355], ["O", "4a", 0.4556, 0.2832, 0.4865], ["O", "4a", 0.4841, 0.0308, 0.3876], ["O", "4a", 0.4805, 0.4683, 0.8869], ["O", "4a", 0.4853, 0.2864, 0.6383]], "relaxed_in": "B3LYP", "starting_structure": "a measured one from the Crystallography Open Database"}, "values": {"electronic_permittivity": 2.47, "static_permittivity": null, "refractive_index": 1.571, "birefringence": 0.009, "lowest_optical_vibration_at_Γ_in_cm⁻¹": null, "highest_vibration_at_Γ_without_the_longitudinal_shift_in_cm⁻¹": null, "highest_vibration_at_Γ_with_the_longitudinal_shift_in_cm⁻¹": null}, "notes_on_the_results": {"notes": ["Our DFT code calculated the response to a field by perturbation theory in B3LYP, for the relaxed crystal.", "Electronic permittivity ε∞, with the ions held: 2.47 along b, and from 2.45 to 2.48 in the plane of a and c, with a mean of 2.47. Well below the gap and above the vibrations, the mean gives a refractive index of 1.571, and the birefringence is 0.009.", "Born charges in e, as means over directions, with their range over an element's sites: Li +1.07 to +1.08, Zn +2.13 to +2.15, P +3.34 to +3.37, O −1.67 to −1.61.", "The run for the vibrations at Γ was stopped at our time limit, so neither they nor the static permittivity are given."]}, "run_times": {"this_calculation": ["Our DFT code, B3LYP DFPT Γ-point phonons with their ground state, unfinished (112 atoms, 3 k-points): 20 h on 32 vCPUs (AMD EPYC).", "Our DFT code, B3LYP single point (112 atoms, 3 k-points): 89 s on 16 vCPUs (AMD EPYC).", "Our DFT code, B3LYP DFPT permittivity and Born charges with their ground state (112 atoms, 3 k-points): 26 min on 32 vCPUs (AMD EPYC).", "Together these used 654 vCPU-hours."]}}